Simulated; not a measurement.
{"formula": "MgPd14Sn", "space_group": "P4/mmm", "property": "Bader charges", "method": {"name": "r²SCAN, with Bader's analysis of the density", "program": "our DFT code", "known_error": "In our tests on over 100 crystals, our DFT code's and VASP's mean charges of an element differed by 0.01 e in the median, and by about 0.3 e at most, in perchlorates, where our DFT code's match a calculation with all the electrons."}, "notes": ["Sites are numbered by element in the order of the structure's list, and are given only where an element's atoms differ by 0.05 e or more.", "A Bader charge is not an oxidation state: in a salt it's usually smaller, and in an alloy it also counts how the atoms share the space.", "Our own script averages the atoms' charges, and gives any maximum of the density on a bond between two like atoms of a non-metal or metalloid to those atoms.", "Electrons between the atoms, as in an electride, count as an atom's unless the density has a maximum there.", "The values leave out spin–orbit coupling."], "values": {"mean_charges_e": {"Mg": 1.62, "Pd": -0.18, "Sn": 0.93}, "charges_of_unlike_sites_e": {"Pd1": -0.03, "Pd2": -0.01, "Pd3": -0.04, "Pd4": -0.36, "Pd5": -0.21}, "mean_basin_volumes_Å3": {"Mg": 5.3, "Pd": 16.0, "Sn": 14.7}}, "structure": {"cell": {"a": 5.576, "c": 7.838}, "sites": [["Mg", "1a", 0, 0, 0], ["Pd", "1b", 0, 0, 0.5], ["Pd", "1d", 0.5, 0.5, 0.5], ["Pd", "2e", 0, 0.5, 0.5], ["Pd", "2f", 0, 0.5, 0], ["Pd", "8r", 0.2493, 0.2493, 0.2498], ["Sn", "1c", 0.5, 0.5, 0]], "relaxed_in": "r²SCAN", "starting_structure": "a calculated one from the Alexandria database"}, "ground_state": {"method": "r²SCAN", "program": "our DFT code", "energy_above_hull_meV_per_atom": 12, "magnetic_order": "none"}, "run_times": {"this_property": ["Our DFT code, r²SCAN single point with Bader charges (16 atoms, 864 k-points): 25 s on 16 vCPUs (AMD EPYC)."]}}